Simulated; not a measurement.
{"formula": "EuPO4", "space_group": "P2_1/c", "property": "relaxed structure and ground state", "method": {"name": "r²SCAN+D4", "program": "dft", "in_general": "The crystal is relaxed with density functional theory in a plane-wave PAW code, using r²SCAN+D4, with spin. That is r²SCAN, a meta-GGA functional, with the D4 correction for dispersion forces. DFT starts from a learned potential's guess (PET-MAD or PET-OMat) where that lies near the starting structure, and from the starting structure too where the guess goes far. A few collinear magnetic orders are tried wherever a moment survives, and the relaxation keeps the starting symmetry unless such an order lowers it. All this is at 0 K, for perfectly ordered crystals, without zero-point energy, spin–orbit coupling or a Hubbard U. D4 adds an attraction between pairs of atoms, whose strength goes by their elements, their numbers of neighbours and their estimated charges, and a term for triples. For many elements the pairs' strength can change abruptly with the number of neighbours, which put steps of up to 40 meV per atom in the energies of their measured crystals as we scaled the cells. Such steps turned up with Be, Na, Mg, K, Ca, Cr, Mn, Fe, Co, Ni, Rb, Sr, Tc, Ru, Pd, In, Sn, Cs, Ba, Eu, Re, Os, Tl and Pb, though seldom with some of them. Smaller ones, of up to about 7 meV per atom, also turned up with some of the other elements, most often Mo and W.", "caveats": ["r²SCAN puts Eu's filled 4f levels too high, which narrows the gap of a compound of divalent Eu or closes it, and its volume can be 5% too small. It also binds trivalent Eu too weakly, by about 0.6 eV for each Eu atom beyond its usual error, in our test against measurement."]}, "notes": ["r²SCAN puts Eu's filled 4f levels too high, which narrows the gap of a compound of divalent Eu or closes it, and its volume can be 5% too small. It also binds trivalent Eu too weakly, by about 0.6 eV for each Eu atom beyond its usual error, in our test against measurement.", "The dispersion term of r²SCAN+D4 can change abruptly with an atom's number of neighbours. As we scaled measured crystals' cells, this put steps of up to 4 meV per atom in the energies of some with Eu. We didn't check this crystal or its elements' references for such a step. One could make its cell and energy wrong."], "caution": "Some of these results are doubtful; see the notes after them.", "values": {"volume_Å3_per_atom": 11.77, "density_g_per_cm3": 5.81, "formation_energy_eV_per_atom": -3.024, "band_gap_eV": 0.39, "least_direct_gap_eV": 0.4, "magnetic_order": "ferromagnetic", "net_spin_moment_μB_per_formula_unit": 6.0, "largest_atomic_spin_moment_μB": 6.0}, "structure": {"cell": {"a": 6.348, "b": 6.886, "c": 8.035, "beta": 126.47}, "sites": [["Eu", "4e", 0.1823, 0.1586, 0.278], ["P", "4e", 0.3108, 0.6632, 0.1971], ["O", "4e", 0.1197, 0.6631, 0.6169], ["O", "4e", 0.1895, 0.5054, 0.2511], ["O", "4e", 0.3388, 0.604, 0.0268], ["O", "4e", 0.4071, 0.213, 0.1212]], "relaxed_in": "r²SCAN+D4", "starting_structure": "a measured one from the Crystallography Open Database", "before_relaxation": {"space_group": "P2_1/c", "cell": {"a": 6.349, "b": 6.862, "c": 8.017, "beta": 126.26}, "sites": [["Eu", "4e", 0.1839, 0.156, 0.2815], ["P", "4e", 0.3101, 0.6615, 0.1971], ["O", "4e", 0.1184, 0.665, 0.6167], ["O", "4e", 0.1896, 0.5012, 0.2487], ["O", "4e", 0.3373, 0.6022, 0.0257], ["O", "4e", 0.4085, 0.2135, 0.1204]]}}, "measured": ["Measured at an unlisted temperature: a = 6.349 Å, b = 6.862 Å, c = 8.017 Å and β = 126.26° (Ni et al., American Mineralogist 80, 21, 1995; COD 9001652). The relaxed volume is 0.3% larger. In the measured cell, the relaxed fractional coordinates put every atom within 0.04 Å of its measured place."], "notes_on_the_results": {"notes": ["Relaxed EuPO₄: space group P2_1/c, 24 atoms in the primitive cell, 11.77 Å³ per atom, 5.81 g/cm³", "Neighbours: Eu has 9 O at 2.40 to 2.80 Å [1 more O at 3.16 Å]. P has 4 O (1 at 1.53, 2 at 1.54 and 1 at 1.55 Å). O1 has 1 P at 1.55 Å and 3 Eu (1 at 2.48, 1 at 2.55 and 1 at 2.80 Å). O2 has 1 P at 1.54 Å and 2 Eu at 2.40 and 2.47 Å. O3 has 1 P at 1.54 Å and 2 Eu at 2.43 and 2.48 Å. O4 has 1 P at 1.53 Å and 2 Eu at 2.40 and 2.43 Å. The shortest Eu–P distance is 3.10 Å.", "Formation energy: −3.024 eV per atom, from distorted bcc Eu (space group Cmme, antiferromagnetic in r²SCAN+D4), black P (space group Cmce; measured enthalpies start from red P or else from white P, which lies higher) and O₂ molecules.", "A moment of about 6 μB marks Eu as trivalent, or nearly so. The real trivalent ion has no moment in its ground state, since its orbital moment, which is left out here, cancels its spin. r²SCAN+D4 also puts its one empty majority-spin 4f level at or just above the Fermi level, which closes any real gap or makes it far too narrow.", "Magnetism: ferromagnetic, with a net moment of 6.00 μB per formula unit (μ₀M = 0.990 T). The moments within atomic spheres, whose radii are about 0.4 of each atom's shortest bond and so grow with it, are Eu 6.00, O3 −0.03, O4 −0.04 μB.", "This is the lowest state found from 13 collinear starts. On the structure relaxed from parallel spins, rougher runs with fewer k-points give the states these energies in meV per Eu, by the share of Eu–Eu pairs that are opposed: parallel, 0; all at 4.02 Å, 1/3 at 4.21 Å and all at 5.26 Å, +2.1; half at 4.02 Å, 2/3 at 4.21 Å and half at 5.26 Å, +2.7; half at 4.02 Å, half at 4.21 Å and half at 5.26 Å, +3.0. With the full k-points, and relaxed only where that promised a gain, the best other state lies 2.2 meV per Eu higher. The list leaves out further states, from +3.1 up.", "Band gap (r²SCAN+D4): 0.39 eV, indirect, from a point near k = (0.33, 0, 0.24) to the zone-boundary point k = (0.5, 0.5, 0). Both edges belong to the majority spin. The least direct gap within one spin is 0.40 eV, at the zone-boundary point k = (0.5, 0, 0). Here k is in the reciprocal axes of the conventional cell."], "on_the_method": {"caveats": ["A moment of about 6 μB marks Eu as trivalent, or nearly so. The real trivalent ion has no moment in its ground state, since its orbital moment, which is left out here, cancels its spin. r²SCAN+D4 also puts its one empty majority-spin 4f level at or just above the Fermi level, which closes any real gap or makes it far too narrow."]}}, "run_times": {"this_calculation": ["The learned potential PET-OMat, first guess at the structure, which DFT may not use (24 atoms): 8 s on 4 vCPUs (AMD EPYC).", "r²SCAN+D4 single point (24 atoms, 36 k-points, spin-polarised): 23 s on 4 vCPUs (AMD EPYC).", "r²SCAN+D4 single point, 19 runs (spin-polarised): from 6 s (24 atoms, 40 k-points, light settings) to 77 s (24 atoms, 144 k-points) on 16 vCPUs, summing to 6.0 min.", "r²SCAN+D4 relaxation (24 atoms, 72 k-points, spin-polarised, 7 steps): 31 s on 16 vCPUs (Intel Xeon).", "r²SCAN+D4 single point with band energies, 2 runs (24 atoms, 144 k-points, spin-polarised): 42 s (bands at 41 k-points) and 94 s (bands at 163 k-points) on 16 vCPUs.", "Together these used 2.4 vCPU-hours."]}}